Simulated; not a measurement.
{"formula": "CaNiCoF6", "space_group": "P4_2nm", "property": "spontaneous polarisation and its reversal", "method": {"name": "r²SCAN+U (U = 2.4 eV on Ni and 2.3 eV on Co), with a search for a non-polar structure from which the Berry phase could be followed, at 0 K", "program": "The DFT code, with our own scripts for that search", "known_error": "The search can miss a real ferroelectric, as in our tests it did NaNO₂, which reverses by turning its groups."}, "notes": ["The remaining notes are on the crystal's structure and ground state.", "In our tests on five chlorides and bromides, the gap in r²SCAN with a U was up to 1.5 eV too narrow. We have tested no fluoride, whose gap may be several eV too narrow.", "r²SCAN+U can choose the wrong magnetic order, or give one to a crystal that really has none."], "values": {"spontaneous_polarisation_μC_per_cm2": null, "switching_barrier_upper_bound_meV_per_atom": null, "polar_well_depth_upper_bound_meV_per_atom": null, "ideal_switching_field_upper_bound_MV_per_cm": null}, "structure": {"cell": {"a": 4.86, "c": 9.736}, "sites": [["Ca", "2a", 0, 0, 0], ["Ni", "2a", 0, 0, 0.3329], ["Co", "2a", 0, 0, 0.6681], ["F", "4c", 0.1794, 0.1794, 0.4978], ["F", "4c", 0.2036, 0.2036, 0.1806], ["F", "4c", 0.2072, 0.2072, 0.8228]], "relaxed_in": "r²SCAN+U (U = 2.4 eV on Ni and 2.3 eV on Co)", "starting_structure": "a calculated one from the Alexandria database"}, "ground_state": {"method": "r²SCAN+U", "program": "dft", "energy_above_hull_meV_per_atom": 45, "magnetic_order": "ferrimagnetic"}, "notes_on_the_results": {"notes": ["No polarisation is given. It would be the change from a non-polar structure that lies halfway between the crystal and a copy with its whole polarisation reversed. No such structure was found in the crystal's own cell that the atoms could reach by moving directly, without colliding. A non-polar structure that leads to no such copy may still lie nearby. Each atom is taken straight to a nearby place of its kind in the reversed copy, so routes on which a group turns far, and most on which layers slide, aren't tried. Nor are those in which spins turn over, or electrons hop between atoms."]}}